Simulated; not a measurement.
{"material": "amorphous SiO₂/largely crystalline HfO₂ with an oxide layer of 75% Zr and 25% Ge", "family": "dipole layers between amorphous silica and largely crystalline hafnia", "design": {"dopant": "Zr", "codopant": "Ge", "share": 25}, "added_cations_1e14_per_cm2": {"Ge": 1.81, "Zr": 5.44}, "method": "Learned potentials made this structure. NEP89 quenched the two films, and PET-MAD relaxed them, and then, with every mass set to 25 u, melted the middle of the stack at 5000 K, held it at 3200 K for 4.5 ps, cooled it to 1400 K in 9 ps and then to 100 K, and relaxed it. r²SCAN at 500 eV (PAW, Γ point, dipole correction) then relaxed it for up to 12 steps, towards 0.12 eV/Å. Atoms tagged 0 stayed where the potentials put them, and those tagged 2 moved as one body. The undoped stacks' and crystalline oxides' values were calculated beforehand in the DFT code, with the same PAW files. A threshold shift is the vacuum step of a blank, which is the same stack with a layer of HfO₂, less this stack's.", "check_against_measurements": "This method missed its check: for six elements, differences between mean shifts were 0.32 V off, where 0.25 was allowed and predicting no change gives 0.44. That supports a large change's direction, and not its size. The other quantities are unchecked. No measured shift was compared for Ge. No measured shift was compared for Zr.", "limits": "There is no silicon channel, gate metal or fixed charge, and the layer was put at the interface by hand. The potentials have no explicit long-range electrostatics. PET-MAD's energies favour large dipoles more than r²SCAN's do, so it probably exaggerates differences between layers. The slab's free faces can set its gap. The melt's height is fixed by an assumed volume for each oxide, which the added thickness mostly repeats.", "note": "This is one small glass. Its step scatters from glass to glass by 0.6 to 1.2 V, depending on the layer, so only the mean of many is a prediction. A state's shares are as the DFT code divides it among the atoms, and another division would give other shares.", "zero_of_the_shifts": "The blank only adds HfO₂ to HfO₂, which should shift nothing, yet its vacuum step lies 0.26 ± 0.05 V from that of the stack with no layer, for an unknown cause. So the zero of these shifts is unsure by about that much, and those from the blank were mostly more negative than the measured ones. This layer's mean shift is negative from the blank and positive from the stack with no layer, so the calculation doesn't show which way it moves a threshold.", "threshold_shift_of_all_cells_V": {"mean": -0.097, "standard_error": 0.07, "cells": 127, "mean_from_the_stack_with_no_layer": 0.168}, "r2SCAN": {"vacuum_step_hafnia_less_silica_eV": -1.793, "slab_gap_eV": 4.242, "highest_filled_state_shares": {"O": 0.95, "Si": 0.0, "Hf": 0.04, "Zr": 0.0, "Ge": 0.0}, "lowest_empty_state_shares": {"O": 0.37, "Si": 0.0, "Hf": 0.19, "Zr": 0.44, "Ge": 0.0}, "threshold_shift_V": 0.909, "largest_force_left_eV_per_angstrom": 0.083, "dopants": {"Ge": {"effective_coordination_number": 3.98, "oxygen_bond_angstrom": 1.75, "share_of_its_oxygens_on_Si": 0.25, "share_of_its_oxygens_on_Hf": 0.25}, "Zr": {"effective_coordination_number": 5.01, "oxygen_bond_angstrom": 2.068, "share_of_its_oxygens_on_Si": 0.15, "share_of_its_oxygens_on_Hf": 0.62}}, "Si_O_Si_bridges": 45, "oxygens_on_one_Si": 6, "O_O_bonds": 0}, "structure_from_the_learned_potentials": {"cell_angstrom": [10.5, 10.5, 29.0], "elements": "O Si O O O O Si O O O Si O O Si O O Si Si Si O O Si O O O Si Si O Si O O O Si O O Si Si O O Si O Si O Si O O O O Si Si O O Si O O Si O O Si O O O O O O O Si O O O Si O O O Hf O O O O O Hf O O Hf O O Hf O O O Hf O O O Hf O O O Hf O Hf O O O O O O O O O O O Hf O O Hf Hf Hf O O Hf O O Hf Hf Hf Hf Hf Hf Hf O O O Hf Hf Hf O O O O O O Hf O Zr O Zr Zr Zr O O O O O O O O O O Ge Zr O O Ge O O Zr O", "tags": "010010001011001101110100101100110100100110001000000100100001011101101111112212221112112212212112212111222112122222112122222121222111111121111212111111111111111111111111", "positions_angstrom": [[7.891, 5.193, 6.29], [9.33, 1.811, 10.389], [6.822, 0.282, 8.02], [1.609, 0.13, 7.97], [2.073, 1.145, 10.101], [0.536, 1.276, 5.849], [8.693, 3.921, 6.954], [8.406, 7.182, 7.991], [3.202, 8.665, 12.714], [0.491, 7.145, 7.884], [8.856, 4.716, 10.071], [7.823, 1.712, 9.834], [2.058, 3.404, 5.34], [9.74, 7.282, 8.93], [9.766, 6.091, 10.056], [7.048, 9.096, 9.988], [4.563, 2.6, 8.229], [2.406, 7.818, 11.587], [3.474, 5.08, 11.595], [7.406, 5.187, 10.642], [5.439, 8.671, 7.723], [10.084, 9.338, 11.062], [3.94, 5.146, 5.202], [1.858, 6.798, 5.611], [3.28, 5.117, 9.951], [4.308, 0.776, 5.9], [6.147, 6.182, 10.942], [0.98, 8.647, 11.522], [6.03, 9.64, 8.874], [7.02, 7.79, 5.817], [3.191, 2.067, 14.542], [3.591, 0.749, 12.023], [7.302, 1.797, 8.286], [9.856, 8.78, 9.548], [4.41, 7.724, 5.456], [0.564, 7.515, 6.287], [7.297, 8.896, 11.589], [9.622, 7.086, 5.66], [4.414, 2.258, 5.151], [4.237, 3.013, 13.633], [9.844, 0.486, 11.228], [1.221, 1.483, 8.773], [6.127, 2.892, 8.326], [3.434, 6.524, 5.937], [5.034, 5.468, 11.862], [3.928, 3.719, 7.274], [5.436, 10.142, 5.543], [4.317, 1.161, 7.492], [8.194, 6.815, 6.411], [3.628, 3.622, 5.685], [8.135, 2.38, 7.002], [2.425, 6.246, 12.121], [0.884, 2.815, 6.269], [3.536, 6.479, 7.547], [10.169, 1.663, 9.033], [1.424, 10.497, 6.349], [8.848, 4.271, 8.515], [2.868, 0.084, 5.612], [5.616, 8.594, 6.106], [9.444, 3.394, 10.906], [0.703, 9.109, 6.03], [6.59, 7.464, 11.852], [3.342, 3.681, 12.412], [4.73, 10.304, 9.76], [10.112, 3.799, 6.181], [4.16, 2.378, 9.781], [3.778, 6.496, 9.177], [1.507, 2.741, 7.786], [5.389, 6.589, 9.541], [8.873, 8.703, 11.925], [3.693, 0.934, 10.414], [3.028, 7.7, 10.048], [6.592, 8.63, 19.794], [8.511, 8.671, 18.093], [10.109, 0.588, 22.319], [8.362, 9.972, 22.032], [10.256, 0.845, 20.017], [6.61, 9.65, 23.844], [8.36, 7.248, 21.84], [8.357, 1.998, 21.833], [9.862, 4.878, 18.28], [1.637, 6.408, 18.106], [3.653, 6.99, 15.76], [4.859, 8.502, 23.421], [6.742, 9.248, 16.463], [8.271, 0.825, 18.122], [1.358, 8.504, 23.425], [1.358, 4.725, 22.035], [4.951, 0.826, 18.223], [4.858, 9.972, 22.03], [8.358, 3.249, 23.419], [6.649, 0.826, 20.183], [8.359, 4.723, 22.033], [1.266, 3.843, 18.102], [8.276, 7.327, 19.767], [3.11, 1.957, 23.788], [3.113, 7.208, 23.797], [8.204, 6.129, 18.135], [6.609, 5.837, 22.324], [10.073, 8.586, 20.033], [10.036, 9.973, 18.545], [6.514, 3.302, 19.508], [4.856, 4.724, 22.033], [6.606, 7.209, 23.792], [6.608, 1.957, 23.786], [3.081, 6.138, 20.258], [9.98, 3.377, 19.833], [4.855, 7.249, 21.837], [3.17, 8.633, 19.85], [4.856, 1.998, 21.833], [10.105, 1.956, 23.792], [1.358, 9.973, 22.032], [3.108, 0.588, 22.318], [1.355, 7.251, 21.842], [9.091, 8.474, 14.983], [8.222, 2.327, 19.618], [8.36, 8.501, 23.423], [3.023, 4.87, 18.656], [3.107, 9.65, 23.845], [1.355, 2.001, 21.835], [4.857, 3.249, 23.418], [10.11, 9.648, 23.848], [10.106, 7.206, 23.801], [1.402, 7.635, 19.769], [10.108, 5.839, 22.326], [1.346, 2.288, 19.676], [1.357, 3.251, 23.421], [6.61, 0.586, 22.317], [3.107, 5.839, 22.325], [6.568, 10.016, 18.372], [10.097, 10.476, 16.455], [3.032, 0.824, 20.134], [5.07, 10.089, 14.398], [4.854, 8.67, 15.94], [4.907, 7.352, 19.703], [4.929, 2.157, 19.751], [6.608, 4.397, 23.846], [6.581, 6.196, 20.283], [0.162, 2.587, 15.685], [10.096, 6.052, 20.021], [4.792, 8.758, 18.004], [10.108, 4.396, 23.849], [3.128, 10.14, 18.322], [3.107, 4.397, 23.848], [2.081, 2.802, 16.22], [6.332, 6.706, 15.853], [4.764, 5.369, 16.092], [8.986, 1.762, 16.241], [8.131, 7.452, 16.416], [4.851, 4.201, 14.537], [3.908, 3.702, 17.214], [0.956, 0.007, 13.988], [6.835, 10.216, 12.396], [7.626, 1.225, 14.858], [1.271, 8.191, 15.15], [1.855, 1.356, 17.892], [2.18, 4.715, 15.557], [8.713, 3.287, 17.623], [5.54, 2.115, 13.219], [0.064, 9.434, 15.044], [2.981, 10.385, 13.709], [3.29, 9.903, 16.207], [4.66, 5.996, 18.181], [6.345, 0.666, 13.777], [10.0, 6.054, 16.419], [1.306, 9.125, 18.232], [1.444, 6.481, 16.054], [3.184, 3.346, 19.928]]}, "structure_after_r2SCAN": {"cell_angstrom": [10.5, 10.5, 29.0], "elements": "O Si O O O O Si O O O Si O O Si O O Si Si Si O O Si O O O Si Si O Si O O O Si O O Si Si O O Si O Si O Si O O O O Si Si O O Si O O Si O O Si O O O O O O O Si O O O Si O O O Hf O O O O O Hf O O Hf O O Hf O O O Hf O O O Hf O O O Hf O Hf O O O O O O O O O O O Hf O O Hf Hf Hf O O Hf O O Hf Hf Hf Hf Hf Hf Hf O O O Hf Hf Hf O O O O O O Hf O Zr O Zr Zr Zr O O O O O O O O O O Ge Zr O O Ge O O Zr O", "tags": "010010001011001101110100101100110100100110001000000100100001011101101111112212221112112212212112212111222112122222112122222121222111111121111212111111111111111111111111", "positions_angstrom": [[7.891, 5.193, 6.29], [9.331, 1.808, 10.382], [6.822, 0.282, 8.02], [1.609, 0.13, 7.97], [2.072, 1.152, 10.091], [0.536, 1.276, 5.849], [8.693, 3.921, 6.954], [8.406, 7.182, 7.991], [3.218, 8.569, 12.691], [0.491, 7.145, 7.884], [8.85, 4.707, 10.069], [7.824, 1.72, 9.832], [2.058, 3.404, 5.34], [9.74, 7.282, 8.93], [9.74, 6.099, 10.064], [7.063, 8.985, 9.906], [4.563, 2.6, 8.229], [2.4, 7.775, 11.546], [3.41, 5.042, 11.506], [7.385, 5.126, 10.643], [5.439, 8.671, 7.723], [10.095, 9.333, 11.019], [3.94, 5.146, 5.202], [1.858, 6.798, 5.611], [3.242, 5.095, 9.874], [4.308, 0.776, 5.9], [6.122, 6.119, 10.919], [0.994, 8.634, 11.472], [6.03, 9.64, 8.874], [7.02, 7.79, 5.817], [3.157, 1.967, 14.329], [3.554, 0.675, 11.967], [7.302, 1.797, 8.286], [9.867, 8.796, 9.504], [4.41, 7.724, 5.456], [0.564, 7.515, 6.287], [7.318, 8.802, 11.497], [9.622, 7.086, 5.66], [4.414, 2.258, 5.151], [4.176, 2.895, 13.385], [9.83, 0.469, 11.208], [1.221, 1.483, 8.773], [6.127, 2.892, 8.326], [3.434, 6.524, 5.937], [4.966, 5.432, 11.816], [3.928, 3.719, 7.274], [5.436, 10.142, 5.543], [4.317, 1.161, 7.492], [8.194, 6.815, 6.411], [3.628, 3.622, 5.685], [8.135, 2.38, 7.002], [2.361, 6.195, 12.056], [0.884, 2.815, 6.269], [3.536, 6.479, 7.547], [10.168, 1.661, 9.027], [1.424, 10.497, 6.349], [8.848, 4.271, 8.515], [2.868, 0.084, 5.612], [5.616, 8.594, 6.106], [9.449, 3.389, 10.903], [0.703, 9.109, 6.03], [6.593, 7.393, 11.831], [3.236, 3.61, 12.243], [4.747, 10.285, 9.757], [10.112, 3.799, 6.181], [4.169, 2.36, 9.779], [3.781, 6.477, 9.151], [1.507, 2.741, 7.786], [5.39, 6.531, 9.514], [8.893, 8.638, 11.851], [3.691, 0.91, 10.382], [3.045, 7.678, 10.026], [6.478, 8.551, 19.388], [8.42, 8.561, 17.718], [9.984, 0.501, 21.92], [8.236, 9.885, 21.633], [10.136, 0.765, 19.652], [6.484, 9.563, 23.445], [8.235, 7.161, 21.441], [8.232, 1.911, 21.433], [9.713, 4.79, 17.883], [1.558, 6.353, 17.703], [3.522, 6.899, 15.424], [4.733, 8.415, 23.022], [6.656, 9.145, 16.111], [8.159, 0.74, 17.768], [1.233, 8.417, 23.026], [1.232, 4.638, 21.635], [4.825, 0.744, 17.818], [4.733, 9.886, 21.63], [8.233, 3.162, 23.019], [6.507, 0.745, 19.785], [8.234, 4.636, 21.633], [1.136, 3.78, 17.754], [8.155, 7.232, 19.372], [2.984, 1.87, 23.389], [2.988, 7.121, 23.398], [8.057, 6.028, 17.742], [6.483, 5.75, 21.924], [9.954, 8.501, 19.681], [9.906, 9.88, 18.203], [6.371, 3.218, 19.14], [4.731, 4.638, 21.634], [6.48, 7.122, 23.393], [6.482, 1.87, 23.387], [2.95, 6.075, 19.875], [9.842, 3.292, 19.449], [4.73, 7.162, 21.438], [3.055, 8.562, 19.457], [4.731, 1.911, 21.433], [9.98, 1.869, 23.392], [1.233, 9.886, 21.632], [2.983, 0.501, 21.918], [1.23, 7.164, 21.443], [8.951, 8.419, 14.653], [8.078, 2.246, 19.25], [8.235, 8.414, 23.024], [2.886, 4.795, 18.304], [2.982, 9.563, 23.446], [1.23, 1.914, 21.436], [4.732, 3.162, 23.019], [9.985, 9.561, 23.449], [9.981, 7.119, 23.401], [1.288, 7.558, 19.372], [9.983, 5.752, 21.927], [1.21, 2.217, 19.302], [1.232, 3.164, 23.021], [6.485, 0.499, 21.918], [2.982, 5.752, 21.926], [6.444, 9.949, 17.984], [9.969, 10.402, 16.129], [2.919, 0.737, 19.735], [5.022, 10.078, 14.179], [4.788, 8.545, 15.559], [4.792, 7.282, 19.313], [4.779, 2.082, 19.348], [6.482, 4.31, 23.447], [6.458, 6.119, 19.883], [0.059, 2.551, 15.358], [9.976, 5.964, 19.606], [4.667, 8.68, 17.604], [9.982, 4.31, 23.449], [3.004, 10.051, 17.933], [2.981, 4.31, 23.449], [1.965, 2.739, 15.899], [6.171, 6.665, 15.487], [4.641, 5.287, 15.774], [8.891, 1.71, 15.905], [8.007, 7.358, 16.044], [4.829, 4.052, 14.3], [3.793, 3.605, 16.918], [0.812, 0.002, 13.728], [6.847, 10.156, 12.217], [7.526, 1.209, 14.564], [1.116, 8.123, 14.75], [1.74, 1.286, 17.52], [2.111, 4.642, 15.224], [8.544, 3.217, 17.266], [5.493, 2.072, 12.885], [-0.085, 9.376, 14.711], [2.85, 10.31, 13.629], [3.145, 9.787, 15.798], [4.539, 5.915, 17.827], [6.251, 0.634, 13.509], [9.906, 5.981, 16.068], [1.178, 9.05, 17.861], [1.345, 6.415, 15.655], [3.04, 3.275, 19.582]]}, "run_times": ["melt and quench of 2 cells with the learned potential PET-MAD, 64 runs (168 atoms): 2,061 to 4,903 s each on 4 vCPUs (AMD EPYC, Intel Xeon).", "r²SCAN relaxation, 128 runs (168 atoms): 101 to 600 s each on 16 vCPUs (AMD EPYC, Intel Xeon).", "HSE06 single point, 4 runs (168 atoms): 434 to 776 s each on 16 vCPUs (AMD EPYC, Intel Xeon)."]}